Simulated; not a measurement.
{"formula": "NbV2Ru", "space_group": "Fm-3m", "property": "relaxed structure and formation energy", "method": {"name": "r²SCAN", "program": "dft", "known_error": "On alloys and other crystals with few anions or none in our tests, it missed measured formation enthalpies by 0.05 eV per atom and volumes by 1.5% on average. Its competing phases and elements may have used any of our builds. Put on one zero, their energies agreed within 0.13 meV per atom in nine of ten, but about one magnetic run in fifty ended in another state."}, "notes": ["A learned potential took the relaxation's first steps, and DFT finished it. No distortion of lower symmetry was looked for, except any that an order of spins or orbitals brings, so the crystal may be unstable against one.", "The hull is built from a list of measured and predicted phases of these elements, in the same method. Most of those were relaxed by a learned potential and then loosely by DFT, which in a few left the potential's cell as it was.", "In our tests the cohesive energies of 22 transition metals missed by 0.4 eV per atom on average, and a compound carries its elements' errors in proportion.", "The states at the Fermi level are averaged over about 0.1 eV.", "The formation energy is relative to bcc Nb, bcc V and hcp Ru.", "Our list of phases has no other structure of this formula, so none was compared."], "values": {"formation_energy_eV_per_atom": -0.248, "energy_above_hull_meV_per_atom": 62, "cohesive_energy_eV_per_atom": 5.77, "band_gap_eV": 0.0, "states_at_fermi_level_per_eV_per_atom": 0.5, "unenhanced_sommerfeld_coefficient_mJ_per_K2_per_mol_of_atoms": 1.19, "density_g_per_cm3": 8.62, "volume_Å3_per_atom": 14.25, "magnetic_order": "none", "dimensions_of_bonding": 3, "is_polar": false, "nearest_neighbours_Å": {"Nb–V": 2.65, "V–Ru": 2.65}, "neighbours": {"Nb": "8 V at 2.65 Å and 6 Ru at 3.05 Å", "V": "4 Nb at 2.65 Å, 4 Ru at 2.65 Å and 6 V at 3.05 Å", "Ru": "8 V at 2.65 Å and 6 Nb at 3.05 Å"}, "lowest_mixture_of_other_formulas": [{"formula": "V3Ru", "space_group": "Immm", "share_of_atoms": 0.667, "formation_energy_eV_per_atom": -0.341, "structure_is_by_analogy": true}, {"formula": "Nb3Ru", "space_group": "P4/mmm", "share_of_atoms": 0.333, "formation_energy_eV_per_atom": -0.247, "structure_is_from": "OQMD"}], "energy_above_that_mixture_meV_per_atom": 62}, "structure": {"cell": {"a": 6.109}, "sites": [["Nb", "4a", 0, 0, 0], ["V", "8c", 0.25, 0.25, 0.25], ["Ru", "4b", 0.5, 0.5, 0.5]], "relaxed_in": "r²SCAN", "before_relaxation": {"source": "a calculated one from the Alexandria database", "space_group": "Fm-3m", "cell": {"a": 6.152}, "sites": [["Nb", "4a", 0, 0, 0], ["V", "8c", 0.25, 0.25, 0.25], ["Ru", "4b", 0.5, 0.5, 0.5]]}}, "notes_on_the_results": {"notes": ["The relaxed crystal is itself among the listed phases, one built by analogy with a form of Ta₂NbRu.", "No lower state came from starting with parallel or opposed spins."]}, "run_times": {"relaxation_and_ground_state": ["The learned potential PET-OMat, first guess at the structure, which DFT may not use (4 atoms): 10 s on 4 vCPUs (AMD EPYC).", "r²SCAN single point, 9 runs: from 4 s (4 atoms, 6×6×6 k-mesh, spin-polarised) to 20 s (8 atoms, 256 k-points, spin-polarised, light settings) on 4 vCPUs (AMD EPYC), summing to 85 s.", "r²SCAN relaxation, 2 runs (4 atoms): 7 s (9×9×9 k-mesh, 5 steps) and 12 s (16×16×16 k-mesh, 2 steps) on 4 vCPUs (AMD EPYC).", "r²SCAN single point with band energies (4 atoms, 9×9×9 k-mesh, bands at 132 k-points): 6 s on 4 vCPUs (AMD EPYC).", "Together these used 8.0 vCPU-minutes."]}}